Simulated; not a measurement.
{"title": "CF₄ breaking its C–F bond, on bare monoclinic ZrO₂(-111)", "sort": "an etchant's dissociation", "process": "chemical etching, by neutral molecules or atoms in a vacuum, with no ions, light or solvent", "equation": "the surface + CF₄(g) → CF₃ (on 1 O) + F (on 1 Zr)", "notation": "A star marks an atom that is bound to the rest of the solid, a dot a dangling bond, and (g) one molecule or atom in the gas.", "surface": "bare monoclinic ZrO₂(-111).", "molecules": ["CF₄, carbon tetrafluoride"], "series": [{"series": "A molecule breaks one of its bonds on a bare surface (the surface: bare monoclinic ZrO₂(-111))", "what_changes": "the etchant", "here": "CF₄"}, {"series": "A molecule breaks one of its bonds on a bare surface (the etchant: CF₄)", "what_changes": "the surface and its site", "here": "bare monoclinic ZrO₂(-111)"}], "method": {"slab": "The slab was cut from the bulk crystal, with 3 trilayers, of which the lowest is held. Its back is bare and relaxed. For this record DFT relaxed all but the 36 held atoms of the slab's 108 (Zr₃₆O₇₂), in a periodic cell of 11.97 by 12.18 Å at 114° (1.33 nm²) that is 25 Å high.", "dft": "Plane-wave PAW DFT, with a cutoff of 570 eV (around which the plane waves fade out), the Γ point alone, Gaussian smearing of 0.01 eV and a dipole correction. Each gas is one molecule in a box, at the same cutoff. Structures were converged on r²SCAN+rVV10's own forces, to 0.03 eV/Å unless a doubt says otherwise, by our optimiser, in which a learned potential only chooses the next point. Each energy is then a single point with a search for lower electronic states, magnetic ones included. The values in HSE06-D3(BJ), rev-vdW-DF2, RPBE and ωB97M-V are such single points on r²SCAN+rVV10's structures, and not those methods' own minima or saddles. RPBE has no dispersion term, so can put a state that dispersion binds, as it does a large adsorbed molecule, far too high.", "search": "Paths were searched with the potential PET-MAD (PET-MAD-S 1.6, learned from r²SCAN without spin), with D3(BJ) added. From 15 choices of reacting atoms it relaxed 112 poses with the bonds half made, tried to climb from 18 of them to saddles, and drove the bonds from 10 other starts, and found 12 paths, repeats included. 4 of the lowest paths were then tried in DFT. The record gives one that runs downhill from the gas if there is one, and otherwise the lowest, preferring those without side reactions. Each saddle has a negative curvature in DFT, and was followed down on both sides. A lower path, or another reaction altogether, may exist. Any barrier between the gas and the path's start wasn't searched for in DFT. Beside those counts, a second search from 40 new starts, with another learned potential, offered DFT no further path. The lowest product was sought from poses of the whole gas, and then by 639 relaxations in another learned potential, with the fragments set down at random sites or as in like cases' products. DFT relaxed 5 of the forms that those searches gave. The times that are listed leave out those searches' runs on the potentials.", "zero_point_terms": "They are harmonic, from the vibrations of 13 atoms at and around the reacting bonds, with all the others held.", "warnings": "The optimiser's points go through the program's interface for dynamics, which can warn of a trajectory's energy whenever the search jumps to an unrelated structure. A real change of electronic state at a given structure shows against its single point, and is then listed as a doubt."}, "known_errors": ["This sort of step hasn't been checked against measurements. Where 17 saddles from the same search were set against experiments, mostly for small molecules on silicon and metals, r²SCAN+rVV10's energy from the gas was off by 0.38 eV on average (70% of their mean size), and too low in 16.", "In a random 44 steps with a whole barrier, a harder search from another seed moved that by a mean 0.04 eV (3%), and lowered no highest saddle by over 0.05 eV, but in two it found only a barrier 0.3 or 0.5 eV (5 or 48%) higher. Of eight with a partial or stray path, it lowered one by 1.05 eV (75% of those barriers' mean). Of 11 with no barrier, it gave a saddle in one. ", "Energies are electronic ones, extrapolated to no smearing, with no zero-point, thermal or entropy terms and no spin–orbit coupling. They hold for this slab and coverage, and the slab's size wasn't varied for this case.", "The usual search tries only some starts, at nearby pairs of sites, so for a dissociation it can miss a much easier route, such as an attack from another side or by a farther atom."], "reacting_bonds": {"mechanism_searched": "One C–F bond parts. The halves were drawn towards open atoms of the surface, but are free to end anywhere, or to part further.", "site_and_mechanism": "with F drawn to Zr and C to O", "bonds_to_break": ["F110–C109"], "pairs_that_the_search_drew_together": ["Zr97–F110", "O107–C109"]}, "outcome": "One saddle was found on the path. The lowest product found with no other bond of the gas parted is CF₃ (on 1 O and 1 Zr) + F (on 3 Zr).", "values": [{"quantity": "barrier", "definition": "The energy of the saddle less that of the adsorbed complex. The path itself starts 0.08 eV above the latter, and no barrier between those two was calculated.", "eV": {"r²SCAN+rVV10": 2.06, "HSE06-D3(BJ)": 2.32, "rev-vdW-DF2": 1.9, "RPBE": 2.07, "ωB97M-V": 2.31}, "agreement": "The slab's 4 methods with dispersion span 0.42 eV, or 20% of r²SCAN+rVV10's value.", "zero_point_term_to_add_eV": {"r²SCAN+rVV10": -0.05}}, {"quantity": "saddle's energy from the gas", "definition": "The energy of the saddle less that of the reactants apart. It's negative where the saddle lies below the gas's level.", "eV": {"r²SCAN+rVV10": 1.68, "HSE06-D3(BJ)": 2.04, "rev-vdW-DF2": 1.65, "RPBE": 2.31, "ωB97M-V": 1.93}, "agreement": "The slab's 4 methods with dispersion agree on the sign, and span 0.39 eV, or 23% of r²SCAN+rVV10's value. RPBE, without dispersion, has the same sign as r²SCAN+rVV10.", "zero_point_term_to_add_eV": {"r²SCAN+rVV10": -0.03}}, {"quantity": "reverse barrier", "definition": "The energy of the saddle less that of the path's end.", "eV": {"r²SCAN+rVV10": 3.84, "HSE06-D3(BJ)": 4.11, "rev-vdW-DF2": 3.54, "RPBE": 3.39, "ωB97M-V": 4.15}, "agreement": "The slab's 4 methods with dispersion span 0.61 eV, or 16% of r²SCAN+rVV10's value.", "zero_point_term_to_add_eV": {"r²SCAN+rVV10": -0.06}}, {"quantity": "largest rise", "definition": "Each method's own largest rise from one state to a later one, between the reactants and the products, among the states that it calculated. In r²SCAN+rVV10 it's from the adsorbed complex to the saddle.", "eV": {"r²SCAN+rVV10": 2.06, "HSE06-D3(BJ)": 2.32, "rev-vdW-DF2": 1.9, "RPBE": 2.31, "ωB97M-V": 2.31}, "agreement": "The slab's 4 methods with dispersion span 0.42 eV, or 20% of r²SCAN+rVV10's value.", "zero_point_term_to_add_eV": {"r²SCAN+rVV10": -0.05}}, {"quantity": "adsorption energy", "definition": "The energy of the adsorbed complex less that of the reactants apart. It's negative where the gas binds, before it reacts. Only places near the reacting sites were searched.", "eV": {"r²SCAN+rVV10": -0.38, "HSE06-D3(BJ)": -0.28, "rev-vdW-DF2": -0.24, "RPBE": 0.25, "ωB97M-V": -0.38}, "agreement": "The slab's 4 methods with dispersion agree on the sign, and span 0.14 eV, or 37% of r²SCAN+rVV10's value. RPBE, without dispersion, has the opposite sign to r²SCAN+rVV10.", "zero_point_term_to_add_eV": {"r²SCAN+rVV10": 0.02}}, {"quantity": "reaction energy", "definition": "The energy of the path's end less that of the reactants apart. It's negative where the step releases energy. The product is the minimum in which this path ends, and may not be the lowest.", "eV": {"r²SCAN+rVV10": -2.17, "HSE06-D3(BJ)": -2.07, "rev-vdW-DF2": -1.88, "RPBE": -1.08, "ωB97M-V": -2.22}, "agreement": "The slab's 4 methods with dispersion agree on the sign, and span 0.34 eV, or 16% of r²SCAN+rVV10's value. RPBE, without dispersion, has the same sign as r²SCAN+rVV10.", "zero_point_term_to_add_eV": {"r²SCAN+rVV10": 0.03}}, {"quantity": "reaction energy to the lowest product found", "definition": "The energy of the same bond's splitting, to the lowest product of a separate search over sites and conformers, which a learned potential proposed and DFT relaxed. No path to that product was calculated. This case's series take this value. In it C109 is bonded to O108, F111, F113 and F112; F110 is bonded to Zr88, Zr98 and Zr83.", "eV": {"r²SCAN+rVV10": -2.66, "HSE06-D3(BJ)": -2.39, "rev-vdW-DF2": -2.32, "RPBE": -1.31, "ωB97M-V": -2.73}, "agreement": "The slab's 4 methods with dispersion agree on the sign, and span 0.41 eV, or 15% of r²SCAN+rVV10's value. RPBE, without dispersion, has the same sign as r²SCAN+rVV10."}], "rate_constants": {"about": "log₁₀ of rates in s⁻¹ over one saddle at one site, by harmonic transition-state theory. Each takes its method's energies, and r²SCAN+rVV10's quantum vibrations of the atoms that the zero-point terms cover, with those under 50 cm⁻¹ raised to that. The spread is that of the methods with dispersion. It isn't the whole error, since tunnelling, other paths, anharmonic motion and the other atoms' entropy are left out. None is given where a barrier is too low for the theory, or from a molecule that the method binds by under 3kT. They haven't been checked against measurements, and aren't rates of growth or etching.", "tables": [{"of": "From the gas over the saddle. It's for a free site and an ideal gas at 1 Torr, and holds while adsorbed molecules mostly desorb again. None is given where they would mostly fill the site.", "rates": [{"celsius": 25, "log10_per_second": {"r²SCAN+rVV10": -26.7, "HSE06-D3(BJ)": -32.8, "rev-vdW-DF2": -26.3, "RPBE": -37.4, "ωB97M-V": -30.9}, "spread_in_decades": 6.5}, {"celsius": 250, "log10_per_second": {"r²SCAN+rVV10": -14.3, "HSE06-D3(BJ)": -17.8, "rev-vdW-DF2": -14.0, "RPBE": -20.4, "ωB97M-V": -16.7}, "spread_in_decades": 3.8}, {"celsius": 600, "log10_per_second": {"r²SCAN+rVV10": -7.4, "HSE06-D3(BJ)": -9.5, "rev-vdW-DF2": -7.3, "RPBE": -11.1, "ωB97M-V": -8.9}, "spread_in_decades": 2.2}]}, {"of": "From the adsorbed complex over the saddle. The molecule can desorb instead, so this doesn't rank gases by how readily they react.", "rates": [{"celsius": 25, "log10_per_second": {"r²SCAN+rVV10": -22.3, "HSE06-D3(BJ)": -26.6, "rev-vdW-DF2": -19.4, "RPBE": null, "ωB97M-V": -26.4}, "spread_in_decades": 7.2}, {"celsius": 250, "log10_per_second": {"r²SCAN+rVV10": -7.5, "HSE06-D3(BJ)": -10.0, "rev-vdW-DF2": -5.9, "RPBE": null, "ωB97M-V": -9.9}, "spread_in_decades": 4.1}, {"celsius": 600, "log10_per_second": {"r²SCAN+rVV10": 0.3, "HSE06-D3(BJ)": -1.1, "rev-vdW-DF2": null, "RPBE": null, "ωB97M-V": -1.1}}]}, {"of": "Backwards from the path's end over the saddle.", "rates": [{"celsius": 25, "log10_per_second": {"r²SCAN+rVV10": -51.3, "HSE06-D3(BJ)": -55.7, "rev-vdW-DF2": -46.1, "RPBE": -43.6, "ωB97M-V": -56.5}, "spread_in_decades": 10.4}, {"celsius": 250, "log10_per_second": {"r²SCAN+rVV10": -23.5, "HSE06-D3(BJ)": -26.1, "rev-vdW-DF2": -20.6, "RPBE": -19.1, "ωB97M-V": -26.5}, "spread_in_decades": 5.9}, {"celsius": 600, "log10_per_second": {"r²SCAN+rVV10": -8.7, "HSE06-D3(BJ)": -10.3, "rev-vdW-DF2": -7.0, "RPBE": -6.1, "ωB97M-V": -10.5}, "spread_in_decades": 3.5}]}]}, "states": {"about": "All of these are r²SCAN+rVV10's, unless a key names another method. An atom's number is its place in the cell, and a bonded neighbour is any atom within about 1.3 times the sum of the covalent radii, which at a saddle can be a mere contact. Energies count from the surface before the step, with any arriving gas far away. An imaginary wavenumber is from DFT's curvature along a direction that the optimiser's model gave, so its size is a lower limit. Stiff vibrations are the harmonic ones above 1300 cm⁻¹, of the atoms around the reacting bonds alone. A slab's gap and edges are those of the whole thin slab at its k-points, surface states and underside included, so they aren't the material's own. Where a molecule has no bound empty level, its LUMO is a state of its box. The dipole is the whole cell's, and is positive where its positive end is on top.", "in_order": [{"state": "the surface before the step", "is": "a minimum", "bonded_neighbours_Å": {"Zr97": "O107 1.98, O73 2.00, O94 2.13, O76 2.26, O103 2.27, O100 2.28", "O107": "Zr97 1.98, Zr83 1.98"}, "bader_charges_e": {"Zr97": 2.65, "O107": -1.21}, "gap_eV": {"r²SCAN+rVV10": 4.17, "HSE06-D3(BJ)": 5.26}, "band_edges_from_the_vacuum_eV": {"r²SCAN+rVV10": {"highest_filled": -6.88, "lowest_empty": -2.71}, "HSE06-D3(BJ)": {"highest_filled": -7.57, "lowest_empty": -2.31}}, "dipole_e_Å": 0.0}, {"state": "the arriving gas", "is": "a molecule of CF₄", "lengths_Å": {"F110–C109": 1.32}, "bonded_neighbours_Å": {"C109": "F111 1.32, F110 1.32, F113 1.32, F112 1.32", "F110": "C109 1.32"}, "bader_charges_e": {"C109": 2.66, "F110": -0.66}, "homo_lumo_gap_eV": {"r²SCAN+rVV10": 10.81, "HSE06-D3(BJ)": 11.9}}, {"state": "the adsorbed complex", "is": "a minimum off the path, the lowest that was found with the gas whole, which may lie at another site", "energy_eV": -0.38, "lengths_Å": {"F110–C109": 1.34, "F110–Zr91": 2.71, "F112–Zr89": 2.87}, "bonded_neighbours_Å": {"Zr89": "O94 2.06, O78 2.12, O68 2.12, O102 2.12, O80 2.12, O87 2.16", "Zr91": "O70 2.02, O103 2.09, O87 2.10, O94 2.17, O79 2.24, O101 2.25, F110 2.71", "C109": "F113 1.31, F111 1.31, F112 1.34, F110 1.34", "F110": "C109 1.34, Zr91 2.71", "F112": "C109 1.34"}, "bader_charges_e": {"Zr89": 2.65, "Zr91": 2.66, "C109": 2.66, "F110": -0.68, "F112": -0.68, "sum over the atoms from the gas": -0.02}, "gap_eV": {"r²SCAN+rVV10": 4.17, "HSE06-D3(BJ)": 5.26}, "dipole_e_Å": 0.18, "other_bonds_since_the_reactants": "Zr91–F110 formed"}, {"state": "the path's start", "is": "a minimum", "energy_eV": -0.3, "lengths_Å": {"F110–C109": 1.35, "Zr97–F110": 2.65, "O107–C109": 3.12}}, {"state": "the saddle", "is": "a saddle", "energy_eV": 1.68, "lengths_Å": {"F110–C109": 1.86, "Zr97–F110": 2.11, "O107–C109": 2.02}, "imaginary_wavenumber_per_cm": 376, "stiff_vibrations_per_cm": [1316], "bonded_neighbours_Å": {"Zr97": "O73 2.08, O107 2.08, O94 2.11, O76 2.23, O103 2.24, O100 2.32, F110 2.11", "O107": "Zr83 2.01, Zr97 2.08", "C109": "F113 1.29, F112 1.32, F111 1.32", "F110": "Zr97 2.11"}, "bader_charges_e": {"Zr97": 2.72, "O107": -1.13, "C109": 2.38, "F110": -0.63, "sum over the atoms from the gas": -0.19}, "gap_eV": {"r²SCAN+rVV10": 3.14, "HSE06-D3(BJ)": 4.25}, "dipole_e_Å": 0.0}, {"state": "the path's end", "is": "a minimum", "energy_eV": -2.17, "lengths_Å": {"F110–C109": 2.88, "Zr97–F110": 1.93, "O107–C109": 1.32}, "bonded_neighbours_Å": {"Zr97": "F110 1.93, O94 2.12, O76 2.17, O73 2.18, O103 2.19, O100 2.32, O107 2.34", "O107": "C109 1.32, Zr83 2.21, Zr97 2.34", "C109": "O107 1.32, F113 1.33, F111 1.36, F112 1.37", "F110": "Zr97 1.93"}, "bader_charges_e": {"Zr97": 2.73, "O107": -1.31, "C109": 2.53, "F110": -0.7, "sum over the atoms from the gas": -0.2}, "gap_eV": {"r²SCAN+rVV10": 4.17, "HSE06-D3(BJ)": 5.26}, "dipole_e_Å": -0.49}]}, "structures": {"about": "Positions in Å of the reacting groups and the atoms that hold them, with the vacuum along +z. The minima and saddles are r²SCAN+rVV10's. The slab is periodic in its plane, so two bonded atoms may be printed a cell apart.", "the path's start": "O73 0.41 10.20 12.32; O76 -2.40 11.05 12.66; Zr83 2.10 9.25 13.37; O94 0.78 12.65 13.90; Zr97 -0.52 10.96 13.93; O100 -1.75 9.06 14.27; O103 -1.67 12.88 14.35; O107 1.03 10.07 14.81; C109 -0.49 10.36 17.52; F110 -1.09 11.05 16.52; F111 -1.22 10.53 18.61; F112 -0.45 9.08 17.21; F113 0.72 10.84 17.70", "the saddle": "O73 0.41 10.13 12.36; O76 -2.39 11.04 12.69; Zr83 2.13 9.21 13.32; O94 0.76 12.63 13.84; Zr97 -0.57 11.00 13.98; O100 -1.75 9.02 14.25; O103 -1.69 12.90 14.33; O107 1.10 10.07 14.81; C109 0.81 10.00 16.81; F110 -0.61 10.97 16.09; F111 0.07 9.99 17.90; F112 1.21 8.76 16.68; F113 1.75 10.89 16.95", "the path's end": "O73 0.45 10.11 12.42; O76 -2.38 11.07 12.71; Zr83 2.20 9.15 13.22; O94 0.78 12.58 13.92; Zr97 -0.67 11.04 14.04; O100 -1.73 8.99 14.13; O103 -1.70 12.97 14.27; O107 1.14 9.91 15.00; C109 1.11 9.22 16.12; F110 -1.19 10.94 15.90; F111 0.01 8.44 16.26; F112 2.16 8.34 16.19; F113 1.19 9.99 17.21"}, "run_times": ["search for the step's paths with the learned potential PET-MAD and D3(BJ) (113 atoms): 1,511 s on 16 vCPUs (AMD EPYC).", "starts for a second search with the learned potential PET-MAD and D3(BJ) (113 atoms): 596 s on 8 vCPUs (AMD EPYC).", "searches for saddles and their ends with a learned potential, and not DFT (113 atoms): 140 s on one shared H100.", "r²SCAN+rVV10 relaxation, with the learned potential PET-MAD choosing the steps, 9 runs (108 to 113 atoms): 49 to 160 s each on 16 vCPUs (AMD EPYC, AMD EPYC 9755, Intel Xeon, Intel Xeon 6975P-C).", "r²SCAN+rVV10 single point, with a search for lower electronic states, 12 runs (108 to 113 atoms): 72 to 265 s each on 16 vCPUs (AMD EPYC, AMD EPYC 9755, Intel Xeon, Intel Xeon Platinum 8259CL).", "r²SCAN+rVV10 relaxation of a molecule in the DFT code, with the learned potential PET-MAD choosing the steps (5 atoms): 15 s on 8 vCPUs (AMD EPYC).", "r²SCAN+rVV10 single point of a molecule in the DFT code, with a search for lower electronic states (5 atoms): 16 s on 8 vCPUs (AMD EPYC).", "r²SCAN+rVV10 search for saddles and their ends in the DFT code, with the learned potential PET-MAD choosing the steps (113 atoms): 1,513 s on 16 vCPUs (Intel Xeon).", "rev-vdW-DF2 single point, with a search for lower electronic states, 2 runs (108 to 113 atoms): 56 to 69 s each on 16 vCPUs (AMD EPYC, Intel Xeon 6975P-C).", "RPBE single point, with a search for lower electronic states, 2 runs (108 to 113 atoms): 42 to 43 s each on 16 vCPUs (Intel Xeon, Intel Xeon 6975P-C).", "HSE06-D3(BJ) single point, with a search for lower electronic states (113 atoms): 20 s on one H100.", "ωB97M-V single point, with a search for lower electronic states, 2 runs (108 to 113 atoms): 42 to 53 s each on one H100.", "rev-vdW-DF2 single point of a molecule in the DFT code, with a search for lower electronic states (5 atoms): 10 s on 8 vCPUs (AMD EPYC).", "RPBE single point of a molecule in the DFT code, with a search for lower electronic states (5 atoms): 5 s on 8 vCPUs (AMD EPYC).", "HSE06-D3(BJ) single point of a molecule in the DFT code, with a search for lower electronic states (5 atoms): 13 s on 8 vCPUs (AMD EPYC).", "ωB97M-V single point of a molecule in the DFT code, with a search for lower electronic states (5 atoms): 56 s on 8 vCPUs (AMD EPYC).", "HSE06-D3(BJ) single point, with a search for lower electronic states (108 atoms): 18 s on one H200.", "rev-vdW-DF2 single points on 3 structures in the DFT code, with a search for lower electronic states (113 atoms): 198 s on 16 vCPUs (Intel Xeon).", "RPBE single points on 3 structures in the DFT code, with a search for lower electronic states (113 atoms): 90 s on 16 vCPUs (AMD EPYC).", "HSE06-D3(BJ) single points on 3 structures in the DFT code, with a search for lower electronic states (113 atoms): 46 s on one H200.", "ωB97M-V single points on 3 structures in the DFT code, with a search for lower electronic states (113 atoms): 119 s on one H200.", "r²SCAN+rVV10 force constants by finite differences in the DFT code, 4 runs (108 to 113 atoms): 559 to 1,484 s each on 16 vCPUs (AMD EPYC, Intel Xeon).", "r²SCAN+rVV10 force constants by finite differences in the DFT code (5 atoms): 65 s on 8 vCPUs (AMD EPYC)."]}